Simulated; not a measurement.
{"formula": "Bi2ScGaO6", "space_group": "P2_1/c", "property": "point defect", "of": {"defect": "O vacancy", "site": ["O", "4e", 0.1511, 0.1905, 0.4528]}, "method": {"name": "DD-RSH-CAM supercell at one k-point, with the atoms held where r²SCAN left them after a search in PBEsol, and corrected for its size", "program": "VASP 6.6.1, with our DFT code for the band gap and the permittivities, and pydefect 0.10.1 for the correction", "known_error": "Seven anion vacancies' levels were 0.2 eV from measured ones on average."}, "notes": ["VASP then ran DD-RSH-CAM on seven of the defect's structures and on the perfect cell, with the atoms held. Those are the states that were stable in r²SCAN or might become so, and the hybrid hasn't tested any other charge. The valence-band top is the perfect cell's highest level, moved by r²SCAN's step from its k-point to the true top, and the gap of 4.4 eV is DD-RSH-CAM's by our DFT code. These values leave out spin–orbit coupling, which narrows the ground state's gap by 0.58 eV. DD-RSH-CAM's share of exact exchange falls from 100% at short range to 16% at long range, which is the inverse of the crystal's electronic permittivity, and is half way between at 0.3 Å.", "Only the nearest neighbours are listed, so longer bonds may be left out.", "In our tests on nine oxides of Zn, Cd or main-group metals, DD-RSH-CAM's gap was always wider than the measured one, by 0.7 eV on average. So this gap may be too wide, and levels may lie nearer one edge or both than is given.", "The remaining notes are on the crystal's structure and ground state.", "With spin–orbit coupling a gap in r²SCAN is usually too narrow, so it needn't be nearer the real one than the gap without."], "caution": "Some of these results are doubtful; see the notes after them.", "values": {"host_band_gap_eV": 4.35, "stable_charges": [2, -2], "further_charges_may_be_stable": true, "transition_levels": [{"charges": "+2/-2", "above_valence_band_eV": 2.94, "below_conduction_band_eV": 1.41}]}, "structure": {"cell": {"a": 5.471, "b": 5.72, "c": 9.592, "beta": 124.7}, "sites": [["Bi", "4e", 0.2405, 0.0448, 0.749], ["Sc", "2a", 0, 0, 0], ["Ga", "2d", 0.5, 0, 0.5], ["O", "4e", 0.1511, 0.1905, 0.4528], ["O", "4e", 0.2667, 0.7036, 0.4514], ["O", "4e", 0.3575, 0.0289, 0.2571]], "relaxed_in": "r²SCAN", "starting_structure": "a calculated one from the Alexandria database"}, "ground_state": {"method": "r²SCAN", "program": "our DFT code", "energy_above_hull_meV_per_atom": 57, "magnetic_order": "none"}, "notes_on_the_results": {"notes": ["Charges from +2 to −4 were calculated, in a supercell of 80 atoms whose images lie 10.9 Å apart. There, at one mean-value k-point, away from Γ, VASP relaxed 21 defect structures with PBEsol, and then, with r²SCAN, the best at each charge that the defect held. A relaxation stops, often at its first step in the second functional, once it is predicted to gain under 4 meV more in the first or 8 meV in the second, and that gain is counted. One that runs out of steps may have up to 50 meV left. The size correction (after Kumagai and Oba) uses a static permittivity of 63 to over 200 by axis. Of three sites it is on the one that is lowest at a charge of +2, by 0.14 and 0.26 eV in PBEsol. Its other charges were started only there, and on another site its levels may differ.", "The study in r²SCAN has these doubts. A charge more negative than −2 would be unusual for this defect, and isn't counted. Whether a charge more negative than −2 is stable isn't known, since that turns on an energy that this method can't give. The hybrid ran only on its structures, so a level beside a charge of −4 isn't settled here either.", "As the Fermi level rises through the gap, the defect's charge seems to go from +2 to −2, then −4. (+2/−2) lies 2.94 eV above the valence-band top and 1.41 eV below the conduction-band bottom. It takes more than one electron at once (negative U), and there the charge +1 lies 0.36 eV higher, 0 lies 0.60 eV higher and −1 lies 0.35 eV higher. (−2/−4) isn't settled, and came out 2.96 eV above the valence-band top and 1.39 eV below the conduction-band bottom. It takes more than one electron at once, but there the charge −3 lies 0.07 eV higher, so near that a negative U isn't shown.", "Counting from the valence-band top, the study from r²SCAN's energies, in HSE06's gap of 3.9 eV, has (+2/0) at 2.55 eV; (0/−2) at 2.64 eV; (−2/−4) at 2.69 eV. That puts (+2/0) 1.38 eV, (0/−2) 1.29 eV and (−2/−4) 1.24 eV below HSE06's conduction-band bottom. Not all of that study's levels are settled.", "At a charge of +2, its nearest Ga (at first 2.01 Å away) moves about 0.25 Å outwards, its nearest Sc (at first 2.11 Å away) moves about 0.15 Å outwards, and its nearest Bi (at first 2.33 Å away) moves about 0.2 Å outwards. At a charge of −2, its nearest Ga (at first 2.01 Å away) moves about 0.2 Å outwards, its nearest Sc (at first 2.11 Å away) moves about 0.2 Å outwards, and its nearest Bi (at first 2.33 Å away) moves about 0.8 Å inwards. At a charge of −4, one Bi atom nearby moves 1.1 Å towards the site, and then has 1 Ga at 2.68 Å, 7 O at 2.78 to 3.18 Å, 3 Sc at 2.98 to 3.60 Å and 2 Bi at 3.05 Å.", "At a charge of −4 the defect has more electrons than its kind usually holds. The extra electrons may be trapped on the host's atoms beside it, and no run shows whether they would be lower if trapped far away.", "The remaining notes are on the crystal's structure and ground state.", "Without spin–orbit coupling, a wide gap in r²SCAN of an oxide of Bi is typically within about 10% of the measured edge of absorption."]}, "run_times": {"this_property": ["Our DFT code, r²SCAN DFPT permittivity and Born charges with their ground state (20 atoms, 36 k-points, further k-points of its own for the field's response): 11 s on 16 vCPUs (AMD EPYC).", "Our DFT code, RPA@r²SCAN dielectric matrix at one q-point with its ground state (20 atoms, 2 k-points, 1,030 empty bands, 150 eV screening cutoff): 16 s on 16 vCPUs (AMD EPYC).", "Our DFT code, DD-RSH-CAM single point (20 atoms, 24 k-points): 30 s on 16 vCPUs (AMD EPYC).", "Our DFT code, DD-RSH-CAM's screened stand-in single point with band energies (20 atoms, 24 k-points, bands at 5 k-points): 2.6 min on 16 vCPUs (Intel Xeon).", "Our DFT code, r²SCAN single point (20 atoms, 36 k-points): 10 s on 4 vCPUs (AMD EPYC).", "Our DFT code, HSE06 single point with band energies (20 atoms, 24 k-points, bands at 5 k-points): 1.9 min on 16 vCPUs (Intel Xeon).", "Our DFT code, r²SCAN single point with band energies (20 atoms, 72 k-points, bands at 4 k-points): 32 s on 4 vCPUs (Intel Xeon).", "Our DFT code, r²SCAN DFPT Γ-point phonons, permittivity and Born charges with their ground state (20 atoms, 36 k-points, further k-points of its own for the field's response): 80 s on 16 vCPUs (Intel Xeon).", "Our DFT code, r²SCAN DFPT Γ-point phonons with their ground state (20 atoms, 150 k-points): 2.3 min on 16 vCPUs (Intel Xeon).", "pydefect, finite-size charge corrections, 30 runs: 2 to 4 s each on 4 vCPUs, summing to 80 s.", "Its runs, timed or not, include those on the perfect crystal, and the semilocal search for the defect's structures."]}}